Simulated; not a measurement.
{"formula": "Bi2Ge3O9", "space_group": "P6_3/m", "property": "lattice thermal conductivity", "of": {"temperature_K": 600}, "method": {"name": "the phonons' Boltzmann equation with three-phonon, four-phonon and isotope scattering, and wave-like tunnelling between branches, on forces from r²SCAN", "program": "The DFT code, phono3py 4.13 and FourPhonon 1.3, with our own scripts for the force constants", "known_error": "In our tests near 300 K, some in PBEsol, crystals that were too anharmonic for this method or had imaginary modes came out at 0.3 to 4 times the measured value."}, "notes": ["Wavevectors q are in the reciprocal axes of the conventional cell.", "The vibrations are calculated without spin–orbit coupling, which can shift them with such heavy atoms.", "The remaining notes are on the crystal's structure and ground state.", "With spin–orbit coupling a gap in r²SCAN is usually too narrow, so it needn't be nearer the real one than the gap without."], "caution": "Some of these results are doubtful; see the notes after them.", "structure": {"cell": {"a": 7.002, "c": 9.903}, "sites": [["Bi", "4f", "1/3", "2/3", 0.0265], ["Ge", "6h", 0.2915, 0.0746, 0.25], ["O", "6h", 0.0663, 0.7999, 0.25], ["O", "12i", 0.0787, 0.6507, 0.603]], "relaxed_in": "r²SCAN", "starting_structure": "a measured one from the Crystallography Open Database"}, "values": {"conductivity_W_per_m_K": null}, "ground_state": {"method": "r²SCAN", "program": "dft", "energy_above_hull_meV_per_atom": 21, "magnetic_order": "none"}, "notes_on_the_results": {"notes": ["The conductivity isn't settled, since the calculation gives its phonons a mean width of 15.6% of their frequencies, counting none as over 100%, which is too wide for the method, whose limit is 8%. That width may be the method's error, since the crystal has stiff bonds, with phonons up to 906 cm⁻¹, and where such bonds swing, as in a molecular ion, this method can overstate four-phonon scattering. Without four-phonon scattering, whose calculated rates are unsure once they are so high, the mean width would be 6.4%. The fitted force constants give no imaginary phonon.", "The solution itself came to 0.77 W/(m K), as a mean over directions. That and the figures below may be far off, and count as no values. In our tests, crystals that were too anharmonic mostly came out at 0.4 to 0.9 times their measured conductivities, but CuI at 4 times. The force constants were fitted to the forces in 50 randomly displaced supercells, with Born charges found by perturbation theory with r²SCAN.", "By direction, the solution came to 0.80 W/(m K) in the plane of a and b, and 0.71 along c.", "The heat capacity is 2.52 MJ/(m³ K). In displacements as large as classical thermal motion's, the cubic forces are 21% of the harmonic ones. The strongest bonds set that figure, which says little of a loosely held atom. Over all the modes, most of which carry little heat, the phonons' widths are on average 15.6% of their frequencies, and would be 6.4% without four-phonon scattering. Four-phonon collisions make 34% of the scattering of those that carry the heat.", "Half of the heat is carried by phonons below 38 cm⁻¹, and nine tenths below 314, in a spectrum that reaches 906 and whose widest gap runs from 557 to 753. Half is carried by free paths of over 4.2 nm, in modes that hold 0.37% of the heat capacity. Half is carried by phonons that are faster than 2.1 km/s, and half by those that live longer than 2.2 ps. These medians follow whichever modes still carry the heat, so more scattering can raise them.", "By frequency, in steps of 50 cm⁻¹ from zero, the shares of the heat are 63, 10, 4, 4, 4, 4, 2, 3 and 1%, with 5% above 450. By branch, counted from the lowest at each wavevector, the first 6 carry 6, 22, 29, 3, 5 and 1%, and the other 78 together 33%.", "These are the 8 modes with the largest shares of the heat on this mesh of 245 wavevectors, each with its number of equivalent wavevectors, its frequency, speed and lifetime, and their joint share: branch 3 at q = (1/7, 0, 0), ×6, 32 cm⁻¹, 3.9 km/s, 3.7 ps, 10.1%; branch 3 at q = (1/7, 0, 1/5), ×12, 38 cm⁻¹, 3.1 km/s, 3.3 ps, 9.7%; branch 2 at q = (1/7, 0, 0), ×6, 21 cm⁻¹, 2.6 km/s, 5.4 ps, 6.6%; branch 3 at q = (0, 0, 1/5), ×2, 24 cm⁻¹, 3.4 km/s, 11 ps, 6.5%; branch 2 at q = (1/7, 0, 1/5), ×12, 25 cm⁻¹, 2.2 km/s, 2.2 ps, 3.3%; branch 2 at q = (1/7, 1/7, 0), ×6, 36 cm⁻¹, 2.3 km/s, 4.2 ps, 2.9%; branch 2 at q = (1/7, 1/7, 1/5), ×12, 37 cm⁻¹, 2.0 km/s, 2.9 ps, 2.7%; branch 1 at q = (0, 0, 1/5), ×2, 15 cm⁻¹, 2.3 km/s, 8.8 ps, 2.5%. The modes nearest Γ also stand for the longer waves that the mesh misses, so their shares, and those of the lowest frequencies, depend on the mesh. The four-phonon rates are sampled at random, so the lifetime and share of a mode that is scattered mostly that way can be far off.", "It would be 34% higher without four-phonon scattering, the same with one isotope of each element, and the same by relaxation times. Tunnelling between modes gives 67% of it, or 0.52 W/(m K), which is left out of the shares of the heat above. Tunnelling isn't calculated again for any figure in grains, with one isotope or without four-phonon scattering. Our own correction for the longest sound waves, which phono3py's mesh samples poorly, gives 6% of the conductivity. In grains of 100 nm, whose walls scatter every phonon, it is 0.75 W/(m K), or 97% as much.", "At 600 K its phonons are strongly damped. Heat then also shifts their frequencies, which is left out, and can change the value by a third or more. The widths and the four-phonon share may be too high, and the conductivity too low, since the crystal has stiff bonds, with phonons up to 906 cm⁻¹, and where such bonds swing, as in a molecular ion, this method can overstate four-phonon scattering.", "A separate calculation of its harmonic spectrum, by frozen waves, found no imaginary mode at its own wavevectors.", "The remaining notes are on the crystal's structure and ground state.", "Without spin–orbit coupling, a wide gap in r²SCAN of an oxide of Bi is typically within about 10% of the measured edge of absorption."]}, "run_times": {"this_property": ["Drawing of randomly displaced supercells: 2 s on 4 vCPUs (AMD EPYC).", "r²SCAN single point, 44 runs: from 14 s (112 atoms, 2 k-points) to 2.0 min (140 atoms, 6 k-points) on 16 vCPUs (AMD EPYC), summing to 27 min.", "r²SCAN single point, 10 runs: from 25 s (84 atoms, 1 k-point) to 42 s (84 atoms, 2 k-points) on 4 vCPUs (AMD EPYC), summing to 5.6 min.", "r²SCAN DFPT permittivity and Born charges with their ground state (28 atoms, 48 k-points): 2.2 min on 16 vCPUs (AMD EPYC).", "phono3py and FourPhonon, phonon Boltzmann transport with three-phonon scattering and randomly sampled four-phonon processes, after a fit of force constants to given forces (28 atoms, 245 three-phonon q-points): 3.5 min on 16 vCPUs (AMD EPYC).", "Together these used 9.2 vCPU-hours."]}}